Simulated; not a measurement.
{"formula": "Cs2NiAuBr6", "space_group": "I4/mmm", "property": "band gap", "method": {"name": "HSE06, without phonons or spin–orbit coupling, but for the values that name the coupling", "program": "dft", "known_error": "In our tests on 44 magnetic insulators of 3d metals, HSE06 missed the measured gap, mostly an edge of absorption, by 0.7 eV on average, and was usually too wide."}, "notes": ["Whether the gap is direct is judged in the zone of the magnetic cell, which is twice as large as the crystal's primitive cell and folds its bands.", "HSE06 can hold up moments and open a false gap in a compound that is really a metal, as many with one d electron or a mixed valence are.", "That is with the moments along c, and is only an estimate, since a magnet's band edges may be other states in the two methods.", "The remaining notes are on the crystal's structure and ground state.", "r²SCAN+U+rVV10 can choose the wrong magnetic order, or give one to a crystal that really has none."], "structure": {"cell": {"a": 7.408, "c": 11.156}, "sites": [["Cs", "4d", 0, 0.5, 0.25], ["Ni", "2a", 0, 0, 0], ["Au", "2b", 0, 0, 0.5], ["Br", "4e", 0, 0, 0.2152], ["Br", "8h", 0.2547, 0.2547, 0]], "relaxed_in": "r²SCAN+U+rVV10 (U = 2.4 eV on Ni)", "starting_structure": "a calculated one from the Open Quantum Materials Database"}, "values": {"band_gap_eV": 1.0, "gap_type": "indirect", "least_direct_gap_eV": 1.03, "band_gap_with_spin_orbit_eV": 0.99, "sizes_of_the_largest_moments_within_atomic_spheres_μB": {"Ni": 1.55, "Au": 0.3}}, "ground_state": {"method": "r²SCAN+U+rVV10", "program": "dft", "energy_above_hull_meV_per_atom": 78, "band_gap_eV": 0.45, "band_gap_with_spin_orbit_eV": 0.45, "magnetic_order": "antiferromagnetic"}, "notes_on_the_results": {"notes": ["The gap with spin–orbit coupling is HSE06's, less the 0.01 eV that the coupling takes from the gap in r²SCAN+U+rVV10 on this structure."]}, "run_times": {"this_property": ["HSE06 single point with band energies (20 atoms, 18 k-points, bands at 6 k-points, spin-polarised): 72 s on 16 vCPUs (Intel Xeon).", "HSE06 single point with band energies (20 atoms, 18 k-points, bands at 6 k-points, spin-polarised): 40 s on 32 vCPUs (Intel Xeon).", "PBEsol+U single point, 2 runs (20 atoms, 4 k-points, spin-polarised): 8 to 18 s each on 4 vCPUs (Intel Xeon).", "PBEsol+U search for the lowest filling of the orbitals (20 atoms, 4 k-points, spin-polarised, light settings): 26 s on 4 vCPUs (Intel Xeon).", "Together these used 44 vCPU-minutes."]}}